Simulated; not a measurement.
{"formula": "La3Ru2Cu", "space_group": "P4/mmm", "property": "Bader charges", "method": {"name": "r²SCAN, with Bader's analysis of the density", "program": "our DFT code", "known_error": "In our tests on over 100 crystals, our DFT code's and VASP's mean charges of an element differed by 0.01 e in the median, and by about 0.3 e at most, in perchlorates, where our DFT code's match a calculation with all the electrons."}, "notes": ["A Bader charge is not an oxidation state: in a salt it's usually smaller, and in an alloy it also counts how the atoms share the space.", "Our own script averages the atoms' charges, and gives any maximum of the density on a bond between two like atoms of a non-metal or metalloid to those atoms.", "Electrons between the atoms, as in an electride, count as an atom's unless the density has a maximum there."], "values": {"mean_charges_e": {"La": 1.2, "Ru": -1.35, "Cu": -0.89}, "mean_basin_volumes_Å3": {"La": 21.7, "Ru": 24.9, "Cu": 23.3}}, "structure": {"cell": {"a": 3.517, "c": 11.171}, "sites": [["La", "1a", 0, 0, 0], ["La", "2g", 0, 0, 0.3212], ["Ru", "2h", 0.5, 0.5, 0.1691], ["Cu", "1d", 0.5, 0.5, 0.5]], "relaxed_in": "r²SCAN", "starting_structure": "a calculated one from the Alexandria database"}, "ground_state": {"method": "r²SCAN", "program": "our DFT code", "energy_above_hull_meV_per_atom": 108, "magnetic_order": "none"}, "run_times": {"this_property": ["Our DFT code, r²SCAN single point with Bader charges (6 atoms, 588 k-points): 17 s on 4 vCPUs (AMD EPYC)."]}}